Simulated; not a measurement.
{"formula": "YAsO4", "space_group": "I4_1/amd", "property": "relaxed structure and ground state", "method": {"name": "PBE0", "program": "dft", "in_general": "The crystal is relaxed with density functional theory in a plane-wave PAW code, using PBE0, a hybrid functional with a quarter of exact exchange, with spin. DFT starts from a learned potential's guess (PET-MAD or PET-OMat) where that lies near the starting structure, and from the starting structure too where the guess goes far. A few collinear magnetic orders are tried wherever a moment survives, and the relaxation keeps the starting symmetry unless such an order lowers it. All this is at 0 K, for perfectly ordered crystals, without zero-point energy, spin–orbit coupling, a Hubbard U or long-range dispersion forces. Here r²SCAN relaxes each crystal first and searches its magnetic orders. PBE0 then relaxes it again on a coarser k-mesh, and its energy is corrected to the usual mesh by the change that r²SCAN shows between the two. In HSE06, where we tested it, that leaves an error of about 2 meV per atom in an insulator, and up to 20 in a metal. Where both functionals give a crystal no moments and a gap of over 0.15 eV, and r²SCAN shows that the coarser mesh displaces its structure, that is corrected in the same way."}, "values": {"volume_Å3_per_atom": 13.08, "density_g_per_cm3": 4.82, "formation_energy_eV_per_atom": -2.515, "band_gap_eV": 6.94, "least_direct_gap_eV": 6.94, "magnetic_order": "none"}, "structure": {"origin_choice": 2, "cell": {"a": 7.067, "c": 6.286}, "sites": [["Y", "4a", 0, 0.75, 0.125], ["As", "4b", 0, 0.25, 0.375], ["O", "16h", 0, 0.0693, 0.2009]], "relaxed_in": "PBE0", "starting_structure": "a calculated one from the Materials Project", "before_relaxation": {"space_group": "I4_1/amd", "origin_choice": 2, "cell": {"a": 7.068, "c": 6.311}, "sites": [["Y", "4a", 0, 0.75, 0.125], ["As", "4b", 0, 0.25, 0.375], ["O", "16h", 0, 0.0682, 0.2]]}}, "notes_on_the_results": {"notes": ["Relaxed YAsO₄: space group I4_1/amd, 12 atoms in the primitive cell, 13.08 Å³ per atom, 4.82 g/cm³", "Neighbours: Y has 8 O (4 at 2.31 and 4 at 2.41 Å). As has 4 O at 1.68 Å [AsO₄ tetrahedron, angles 99 to 115°]. O has 1 As at 1.68 Å and 2 Y at 2.31 and 2.41 Å. The shortest Y–Y distance is 3.87 Å.", "Formation energy: −2.515 eV per atom, from hcp Y (space group P6_3/mmc, ferromagnetic in the lowest state that our search found in PBE0, unlike the real metal), grey As (space group R-3m) and O₂ molecules.", "Magnetism: no moments.", "r²SCAN had relaxed the crystal to 13.10 Å³ per atom.", "Band gap (PBE0): 6.94 eV, direct, at Γ. On this structure r²SCAN's gap is 4.94 eV, and direct."]}, "run_times": {"this_calculation": ["r²SCAN single point, 4 runs (12 atoms): from 6 s (256 k-points) to 8 s (4×4×4 k-mesh, spin-polarised) on 4 vCPUs, summing to 27 s.", "r²SCAN relaxation (12 atoms, 4×4×4 k-mesh, 4 steps): 5 s on 4 vCPUs (Intel Xeon 6975P-C).", "PBE0 relaxation (12 atoms, 3×3×3 k-mesh, 5 steps): 20 s on 16 vCPUs (Intel Xeon).", "r²SCAN single point with band energies, 3 runs (12 atoms, 4×4×4 k-mesh): from 4 s (bands at 9 k-points) to 12 s (bands at 60 k-points) on 4 vCPUs (AMD EPYC), summing to 20 s.", "PBE0 single point with band energies (12 atoms, 32 k-points, bands at 2 k-points): 13 s on 16 vCPUs (AMD EPYC).", "Together these used 12 vCPU-minutes."]}}